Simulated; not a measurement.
{"formula": "SrAuZn2Al", "space_group": "Imm2", "property": "plasma frequency and Fermi velocity", "method": {"name": "r²SCAN", "program": "The DFT code and BoltzTraP2 26.3.1", "known_error": "In our tests on 28 metals, its plasma frequencies missed the measured ones by 13% in the median and were mostly too high, most of all in the magnets Fe and FeSn, at 1.7 and 2.6 times the measured."}, "notes": ["BoltzTraP2 interpolated the bands from 322 irreducible k-points. The sums over the Fermi surface are at 300 K, without spin–orbit coupling. The plasma frequency is Drude's, unscreened. All electrons are taken to have one mean free path λ, which isn't calculated. Correlations that make electrons heavier are left out."], "values": {"plasma_frequency_eV": 5.58, "rms_fermi_velocity_1e5_m_per_s": 7.15, "resistivity_times_mean_free_path_1e-16_ohm_m2": 12.1, "lowest_plasma_frequency_eV": 4.83, "highest_plasma_frequency_eV": 6.06, "resistivity_times_mean_free_path_along_best_axis_1e-16_ohm_m2": 10.3, "resistivity_times_mean_free_path_along_worst_axis_1e-16_ohm_m2": 18.0}, "structure": {"cell": {"a": 4.308, "b": 4.355, "c": 11.076}, "sites": [["Sr", "2a", 0, 0, 0], ["Au", "2a", 0, 0, 0.3805], ["Zn", "2a", 0, 0, 0.6193], ["Zn", "2b", 0, 0.5, 0.244], ["Al", "2b", 0, 0.5, 0.7503]], "relaxed_in": "r²SCAN", "starting_structure": "a calculated one from the Alexandria database"}, "ground_state": {"method": "r²SCAN", "program": "dft", "energy_above_hull_meV_per_atom": 31, "magnetic_order": "none"}, "notes_on_the_results": {"notes": ["The plasma frequency is 6.06 eV along a, 5.79 along b and 4.83 along c, with a root mean square of 5.58. On their own k-mesh, these sums have 0.49 states per eV and atom at the Fermi level.", "The resistivity times λ is 10.3 × 10⁻¹⁶ Ω m² along a, 10.6 along b and 18.0 along c, with a harmonic mean of 12.1."]}, "run_times": {"this_property": ["r²SCAN single point with band energies, 3 runs (5 atoms, 480 k-points): from 27 s (bands at 152 k-points) to 32 s (bands at 320 k-points) on 4 vCPUs (AMD EPYC), summing to 89 s.", "BoltzTraP2, band interpolation and Boltzmann transport, 2 runs (5 atoms, 4 bands): 8 s (322 irreducible k-points) and 9 s (152 irreducible k-points) on 4 vCPUs (AMD EPYC).", "Together these used 7.1 vCPU-minutes."]}}